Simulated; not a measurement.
{"formula": "SrS2O6", "space_group": "R3", "property": "dielectric response", "method": {"name": "r²SCAN perturbation theory for the field, and r²SCAN+rVV10 finite displacements for the vibrations, at 0 K", "program": "dft", "known_error": "In our tests against measurements, in r²SCAN, electronic permittivities of main-group and closed-shell compounds were typically 4% too high (65 crystals), and static ones under 20 were 4% off (85, mostly measured at room temperature)."}, "notes": ["The indices and the reflectance, at normal incidence, hold well below the gap and above the vibrations, and the polarisability is by Clausius and Mossotti's relation. A single permittivity is a mean over directions, and the single index and the reflectance follow from the mean electronic permittivity. The principal indices are listed lowest first, and the birefringence is their spread.", "Tensors have x along a and y in the plane of a and b, and a Born tensor is that of the atom at its site's listed position, with a row for each direction of the field. An element's sites are numbered in the structure's order.", "The listed frequencies are harmonic, at Γ and transverse, with each degenerate set given once. Stability away from Γ wasn't calculated.", "The static permittivity is for a cell that keeps its shape, so it leaves out any part from a piezoelectric strain.", "The remaining notes are on the crystal's structure and ground state.", "The gap in r²SCAN+rVV10 is typically 20 to 30% too narrow, by our tests."], "structure": {"cell": {"a": 5.883, "c": 16.484}, "sites": [["Sr", "3a", 0, 0, 0], ["S", "3a", 0, 0, 0.2676], ["S", "3a", 0, 0, 0.3981], ["O", "9b", 0.1297, 0.4009, 0.0859], ["O", "9b", 0.1393, 0.7419, 0.9128]], "relaxed_in": "r²SCAN+rVV10", "starting_structure": "a calculated one from the Alexandria database"}, "values": {"static_permittivity": 3.68, "electronic_permittivity": 2.17, "ionic_permittivity": 1.51, "refractive_index": 1.47, "principal_refractive_indices": [1.464, 1.479, 1.479], "birefringence": 0.015, "reflectance_below_the_gap": 0.037, "electronic_polarisability_Å3_per_formula_unit": 11.0, "static_permittivity_tensor": [[3.85, 0, 0], [0, 3.85, 0], [0, 0, 3.34]], "electronic_permittivity_tensor": [[2.19, 0, 0], [0, 2.19, 0], [0, 0, 2.14]], "born_charges_e": [{"site": "Sr", "mean": 2.38, "tensor": [[2.68, 0.01, 0], [-0.01, 2.68, 0], [0, 0, 1.76]]}, {"site": "S1", "mean": 2.68, "tensor": [[2.86, 0.18, 0], [-0.18, 2.86, 0], [0, 0, 2.32]]}, {"site": "S2", "mean": 2.67, "tensor": [[2.89, -0.19, 0], [0.19, 2.89, 0], [0, 0, 2.24]]}, {"site": "O1", "mean": -1.28, "tensor": [[-0.75, -0.18, 0.09], [-0.24, -2.06, 0.13], [0.14, 0.4, -1.04]]}, {"site": "O2", "mean": -1.29, "tensor": [[-1.89, 0.44, -0.14], [0.49, -0.92, -0.02], [-0.39, 0.07, -1.07]]}], "infrared_active_frequencies_cm-1": [81, 95, 139, 161, 175, 250, 314, 326, 502, 535, 571, 702, 985, 1093, 1217, 1229], "permittivity_that_each_adds": [0.13, 0.01, 0.08, 0.06, 0.59, 0.21, 0.0, 0.03, 0.02, 0.0, 0.18, 0.0, 0.02, 0.0, 0.01, 0.16], "other_optical_frequencies_cm-1": [], "highest_polar_longitudinal_frequency_cm-1": 1300}, "ground_state": {"method": "r²SCAN+rVV10", "program": "dft", "energy_above_hull_meV_per_atom": 138, "magnetic_order": "none"}, "notes_on_the_results": {"notes": ["Of the 1.51 that the ions add to the mean permittivity, 0.59 comes from the vibration at 175 cm⁻¹ (kinetic energy 54% Sr, 31% O and 15% S), 0.21 from that at 250 cm⁻¹ (95% O) and 0.18 from that at 571 cm⁻¹ (51% O and 48% S). The lowest vibration that adds 0.1 or more is at 81 cm⁻¹ (80% O and 16% Sr), and adds 0.13. The polar vibrations' mean frequency, weighted by what each adds and taken over inverse squares, is 173 cm⁻¹.", "The lowest optical vibration's kinetic energy is 80% O and 16% Sr, and the highest one's 56% O and 44% S."]}, "run_times": {"this_property": ["r²SCAN+rVV10 finite-difference Γ-point phonons with their ground state (9 atoms, 4×4×4 k-mesh): 30 s on 16 vCPUs (Intel Xeon).", "r²SCAN DFPT permittivity and Born charges with their ground state (9 atoms, 4×4×4 k-mesh, further k-points of its own for the field's response): 9 s on 16 vCPUs (Intel Xeon).", "Together these used 10 vCPU-minutes."]}}